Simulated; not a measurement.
{"formula": "OsP4", "space_group": "P-1", "property": "surface energy and band edges", "of": {"face": "(1 1 1)", "termination": "P, with P at 0.18 Å and Os at 0.57 Å beneath it as cut"}, "method": {"name": "r²SCAN on a slab, with HSE06 for the band edges that are marked so", "program": "dft", "known_error": "In our tests on ten faces, ionisation energies were on average 0.4 eV off in HSE06 and 0.8 in r²SCAN, and up to 1.1 and 1.7 too low (MgO), and seven faces' affinities 0.3 and 0.4 eV off on average, and up to 0.9 and 1.2; the surface energy is untested."}, "notes": ["The band edges given are the crystal's own.", "Broken P–P bonds may be left dangling, and a face that rebonds can have a far lower energy and other band edges.", "The surface stress is rough: in our test on one face of a metal, it went from 0.8 to 1.9 N/m with the mesh and the thickness.", "The cut breaks 7.3 Os–P (2.33 to 2.42 Å) and 3.6 P–P (2.21 Å) bonds per nm², for the two new faces together.", "The slab is bare and stoichiometric. A learned potential (PET-OMat) chose its cut and starting positions, from which r²SCAN relaxed it, with its middle held. A reconstruction may have been missed.", "The values leave out spin–orbit coupling.", "The remaining notes are on the crystal's structure and ground state.", "The gap in r²SCAN is typically 20 to 30% too narrow, by our tests."], "caution": "Some of these results are doubtful; see the notes after them.", "values": {"surface_energy_J_per_m2": 1.35, "ionisation_energy_eV": 5.36, "electron_affinity_eV": 3.89, "ionisation_energy_hse06_eV": 5.62, "electron_affinity_hse06_eV": 3.62, "work_function_eV": 5.12, "gap_at_face_eV": 0.0, "tensile_surface_stress_averaged_over_directions_N_per_m": 0.5, "outer_atoms_move_out_from_slab_middle_A": {"P": 0.04}}, "structure": {"cell": {"a": 4.735, "b": 7.177, "c": 7.567, "alpha": 111.22, "beta": 90.36, "gamma": 100.45}, "sites": [["Os", "1a", 0, 0, 0], ["Os", "2i", 0.0594, 0.6281, 0.3284], ["P", "2i", 0.1788, 0.1615, 0.7849], ["P", "2i", 0.2057, 0.7037, 0.8767], ["P", "2i", 0.2724, 0.4271, 0.4509], ["P", "2i", 0.3412, 0.9138, 0.5611], ["P", "2i", 0.3915, 0.1701, 0.2311], ["P", "2i", 0.4008, 0.6334, 0.1007]], "relaxed_in": "r²SCAN", "starting_structure": "a calculated one from the Materials Project", "slab": {"atoms": 90, "thickness_A": 17.1, "surface_cell": {"a": 8.95, "b": 9.29, "gamma": 96.3}}}, "ground_state": {"method": "r²SCAN", "program": "dft", "energy_above_hull_meV_per_atom": 0, "magnetic_order": "none"}, "notes_on_the_results": {"notes": ["The face has states of its own at the Fermi level. Moments or a larger reconstruction could open a gap and lower the energy.", "The band edges in HSE06 rest on its gap for the crystal, of 1.99 eV. In our tests on eight semiconductors of Ru or Ir, HSE06's gaps were 0.3 eV wider than measured on average, and r²SCAN's were the nearer in six.", "HSE06 was run on a mesh that is coarse for a slab with no gap, so its band edges are less sure."]}, "run_times": {"this_property": ["The learned potential PET-OMat, first guess at the structure, which DFT may not use (15 atoms): 8 s on 4 vCPUs (AMD EPYC).", "The learned potential PET-OMat, screening and relaxations of candidate slabs, 3 runs (at most 128 atoms): from 86 s (1 face) to 9.0 min (18 faces) on 16 vCPUs, summing to 12 min.", "r²SCAN relaxation in a fixed cell, 8 runs (cell with vacuum): from 26 s (60 atoms, 4 k-points, 7 steps) to 1.8 min (90 atoms, 20 k-points, 6 steps) on 16 vCPUs (AMD EPYC), summing to 8.8 min.", "r²SCAN single point, 12 runs: from 6 s (15 atoms, 152 k-points) to 2.2 min (90 atoms, 42 k-points, cell with vacuum) on 16 vCPUs (AMD EPYC), summing to 11 min.", "HSE06 single point with band energies (15 atoms, 72 k-points, bands at 8 k-points): 28 s on 16 vCPUs (AMD EPYC).", "r²SCAN single point with band energies, 2 runs (15 atoms, bands at 1 k-point): 11 s (40 k-points) and 13 s (72 k-points) on 4 vCPUs (AMD EPYC).", "r²SCAN single point with band energies (135 atoms, 8 k-points, bands at 14 k-points, cell with vacuum): 2.7 min on 16 vCPUs (AMD EPYC).", "HSE06 single point, 3 runs (cell with vacuum): from 2.1 min (60 atoms, 9 k-points) to 3.4 min (90 atoms, 4 k-points) on 16 vCPUs (AMD EPYC), summing to 8.6 min.", "Together these used 12 vCPU-hours.", "These runs were for 3 cuts of its faces together."]}}